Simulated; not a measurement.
{"formula": "YIn3Se4", "space_group": "R-3m", "property": "lattice thermal conductivity", "of": {"temperature_K": 600}, "method": {"name": "the phonons' Boltzmann equation with three-phonon, four-phonon and isotope scattering, and wave-like tunnelling between branches, on forces from r²SCAN+rVV10", "program": "The DFT code, phono3py 4.13 and FourPhonon 1.3, with our own scripts for the force constants", "known_error": "In our tests near 300 K, some in PBEsol, crystals that were too anharmonic for this method or had imaginary modes came out at 0.3 to 4 times the measured value."}, "notes": ["The crystal is taken as perfectly ordered, and any mixing of its elements on one kind of site, as in a solid solution, would usually lower the conductivity, and greatly if their masses differ widely.", "An element's sites are numbered in the order in which the structure lists them.", "Wavevectors q are in the reciprocal axes of the conventional cell."], "caution": "Some of these results are doubtful; see the notes after them.", "structure": {"cell": {"a": 4.064, "c": 45.291}, "sites": [["Y", "3a", 0, 0, 0], ["In", "3b", 0, 0, 0.5], ["In", "6c", 0, 0, 0.2483], ["Se", "6c", 0, 0, 0.1329], ["Se", "6c", 0, 0, 0.3694]], "relaxed_in": "r²SCAN+rVV10", "starting_structure": "a calculated one from the Alexandria database"}, "values": {"conductivity_W_per_m_K": null}, "ground_state": {"method": "r²SCAN+rVV10", "program": "dft", "energy_above_hull_meV_per_atom": 69, "magnetic_order": "none"}, "notes_on_the_results": {"notes": ["The conductivity isn't settled, since in displacements as large as thermal motion's at 600 K the cubic forces are 33.9% of the harmonic ones, and we trust force constants of the lattice at rest only up to 30%. The fitted force constants give no imaginary phonon.", "Its phonons' widths are on average 19.7% of their frequencies, counting none as over 100%, where we trust this perturbation theory only up to 8%. Without four-phonon scattering, whose calculated rates are unsure once they are so high, the mean width would be 10.2%. The solution itself came to 0.49 W/(m K), as a mean over directions. That and the figures below may be far off, and count as no values. In our tests, crystals that were too anharmonic mostly came out at 0.4 to 0.9 times their measured conductivities, but CuI at 4 times. The force constants were fitted to the forces in 108 randomly displaced supercells, without the long-range forces of Born charges, for which the crystal's gap in r²SCAN+rVV10 is too narrow.", "By direction, the solution came to 0.56 W/(m K) in the plane of a and b, and 0.34 along c.", "The heat capacity is 1.53 MJ/(m³ K). In displacements as large as classical thermal motion's, the cubic forces are 34% of the harmonic ones. The strongest bonds set that figure, which says little of a loosely held atom. Over all the modes, most of which carry little heat, the phonons' widths are on average 19.7% of their frequencies, and would be 10.2% without four-phonon scattering. Four-phonon collisions make 35% of the scattering of those that carry the heat.", "Half of the heat is carried by phonons below 51 cm⁻¹, and nine tenths below 167, in a spectrum that reaches 217. Half is carried by free paths of over 1.1 nm, in modes that hold 4.8% of the heat capacity. Half is carried by phonons that are faster than 1.6 km/s, and half by those that live longer than 0.63 ps. These medians follow whichever modes still carry the heat, so more scattering can raise them.", "By frequency, in steps of 20 cm⁻¹ from zero, the shares of the heat are 17, 27, 13, 10, 10, 5, 4, 3, 5 and 5%, with 1% above 200. By branch, counted from the lowest at each wavevector, the first 6 carry 15, 17, 11, 3, 5 and 4%, and the other 18 together 46%.", "These are the 8 modes with the largest shares of the heat on this mesh of 1,521 wavevectors, each with its number of equivalent wavevectors, its frequency, speed and lifetime, and their joint share: branch 2 at q = (0, 1/13, 1/3), ×6, 14 cm⁻¹, 1.8 km/s, 14 ps, 2.8%; branch 2 at q = (1/13, 0, 0), ×6, 15 cm⁻¹, 2.1 km/s, 8.0 ps, 2.3%; branch 3 at q = (1/13, 0, 0), ×6, 26 cm⁻¹, 3.5 km/s, 2.4 ps, 2.0%; branch 3 at q = (1/13, 0, 1/3), ×6, 26 cm⁻¹, 3.2 km/s, 2.7 ps, 1.7%; branch 2 at q = (0, 1/13, 2/3), ×6, 15 cm⁻¹, 1.6 km/s, 13 ps, 1.6%; branch 3 at q = (0, 1/13, 1/3), ×6, 28 cm⁻¹, 3.5 km/s, 1.8 ps, 1.4%; branch 2 at q = (1/13, 0, 1/3), ×6, 17 cm⁻¹, 2.2 km/s, 4.1 ps, 1.2%; branch 1 at q = (1/13, 0, 0), ×6, 14 cm⁻¹, 2.0 km/s, 4.2 ps, 1.1%. The modes nearest Γ also stand for the longer waves that the mesh misses, so their shares, and those of the lowest frequencies, depend on the mesh. The four-phonon rates are sampled at random, so the lifetime and share of a mode that is scattered mostly that way can be far off.", "It would be 36% higher without four-phonon scattering, the same with one isotope of each element, and the same by relaxation times. Tunnelling between modes gives 49% of it, or 0.24 W/(m K), which is left out of the shares of the heat above. Our own correction for the longest sound waves, which phono3py's mesh samples poorly, gives 3% of the conductivity. In grains of 100 nm, whose walls scatter every phonon, it is 0.48 W/(m K), or 98% as much. That includes 0.24 W/(m K) of tunnelling, which was calculated again with the walls' scattering added to the modes' widths. Of the heat in those grains, tunnelling aside, half is carried below 55 cm⁻¹ and nine tenths below 167, and the lowest three branches carry 40%. With tunnelling, the conductivity within such a grain is 0.55 W/(m K) along a, 0.55 along b and 0.34 along c. Tunnelling isn't calculated again for the mean values without four-phonon scattering and with one isotope of each element, but is held at 0.24 W/(m K).", "By the fitted force constants, the lowest optical mode at Γ is 37 cm⁻¹, moving the atoms mostly perpendicular to c, with 54% of its kinetic energy on Se (33% on Se2 and 21% on Se1), 25% on In (25% on In1) and 21% on Y; and the lowest mode of the waves that double the cell, at q = (0, 0, 3/2), is 21 cm⁻¹, moving the atoms mostly perpendicular to c, with 43% of its kinetic energy on Se (42% on Se2), 33% on In (33% on In2) and 24% on Y. Under 40 cm⁻¹ the fit can be off by tens of cm⁻¹, and can hide a weak instability. A mode can be low because its atoms are heavy, so these shares needn't show which atom is held most loosely.", "At 600 K its phonons are strongly damped. Heat then also shifts their frequencies, which is left out, and can change the value by a third or more.", "A separate calculation of its harmonic spectrum, by frozen waves, found no imaginary mode at its own wavevectors.", "The remaining notes are on the crystal's structure and ground state.", "In r²SCAN+rVV10, a gap as narrow as this crystal's is often half the real one, or less."]}, "run_times": {"this_property": ["Drawing of randomly displaced supercells: 1 s on 4 vCPUs (Intel Xeon).", "r²SCAN+rVV10 single point, 112 runs: from 14 s (24 atoms, 32 k-points) to 57 s (32 atoms, 24 k-points) on 16 vCPUs, summing to 44 min.", "phono3py and FourPhonon, phonon Boltzmann transport with three-phonon scattering and randomly sampled four-phonon processes, after a fit of force constants to given forces (8 atoms, 1,521 three-phonon q-points): 2.5 min on 16 vCPUs (Intel Xeon).", "Together these used 12 vCPU-hours."]}}